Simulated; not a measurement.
{"formula": "Gd6Co2Ga", "space_group": "Immm", "property": "Bader charges", "method": {"name": "r²SCAN, with Bader's analysis of the density", "program": "our DFT code", "known_error": "In our tests on over 100 crystals, our DFT code's and VASP's mean charges of an element differed by 0.01 e in the median, and by about 0.3 e at most, in perchlorates, where our DFT code's match a calculation with all the electrons."}, "notes": ["Sites are numbered by element in the order of the structure's list, and are given only where an element's atoms differ by 0.05 e or more.", "A Bader charge is not an oxidation state: in a salt it's usually smaller, and in an alloy it also counts how the atoms share the space.", "Our own script averages the atoms' charges, and gives any maximum of the density on a bond between two like atoms of a non-metal or metalloid to those atoms.", "Electrons between the atoms, as in an electride, count as an atom's unless the density has a maximum there.", "The remaining notes are on the crystal's structure and ground state.", "r²SCAN puts the magnetic metals Cr, Fe and Co too low in energy beside many of their compounds, so one that has been made can seem unstable, most of all where that element is among its competing phases.", "r²SCAN can give a metal moments that are too large, or that the real one lacks, and can choose the wrong order."], "caution": "The crystal's structure or ground state is in some doubt; see the notes after the results.", "structure": {"cell": {"a": 9.217, "b": 9.654, "c": 10.278}, "sites": [["Gd", "8l", 0, 0.3071, 0.235], ["Gd", "8m", 0.1862, 0, 0.1694], ["Gd", "8n", 0.285, 0.3181, 0], ["Co", "4g", 0, 0.1625, 0], ["Co", "4i", 0, 0, 0.3935], ["Ga", "2b", 0, 0.5, 0.5], ["Ga", "2d", 0.5, 0, 0.5]], "relaxed_in": "r²SCAN", "starting_structure": "a calculated one from the Open Quantum Materials Database"}, "values": {"mean_charges_e": {"Gd": 0.88, "Co": -1.66, "Ga": -1.95}, "charges_of_unlike_sites_e": {"Gd1": 0.67, "Gd2": 0.96, "Gd3": 1.0, "Co1": -1.7, "Co2": -1.62, "Ga1": -2.09, "Ga2": -1.81}, "mean_basin_volumes_Å3": {"Gd": 24.1, "Co": 24.3, "Ga": 35.6}}, "ground_state": {"method": "r²SCAN", "program": "our DFT code", "energy_above_hull_meV_per_atom": 9, "magnetic_order": "antiferromagnetic", "kind_of_order_is_decided_in_this_method": false}, "notes_on_the_results": {"notes": ["The remaining notes are on the crystal's structure and ground state.", "The magnetic order is undecided, since the lowest states are too close to rank with confidence."]}, "run_times": {"this_property": ["Our DFT code, r²SCAN single point with Bader charges (36 atoms, 96 k-points, spin-polarised): 9.7 min on 16 vCPUs (AMD EPYC)."]}}